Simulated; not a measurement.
{"material": "amorphous Ga₀.₇Al₀.₃O₁.₅ on GaN", "family": "amorphous insulators on GaN and silicon carbide", "design": {"channel": "GaN", "host": "Ga", "guest": "Al", "share": 0.3, "nitrogen": 0}, "what": "one cell of amorphous Ga₀.₇Al₀.₃O₁.₅", "formula": "Al15Ga35O75", "method": "Quenched from the melt with the learned potential PET-MAD, which also gave the vibrations, and relaxed with its cell in r²SCAN (our DFT code). The gap with vibrations is from one snapshot, so its difference from the gap at rest is noisy. A gap is at Γ. It passes over one filled level for every 20 anions, and up to as many empty ones that are spread over fewer than ten atoms. The optical permittivity is from r²SCAN in VASP.", "check_against_measurements": {"summary": "Barriers for holes were compared with 18 photoemission values from three groups, mostly of simple oxides on GaN. A change of insulator within one group's values was 0.63 eV off, against 1.03 eV for predicting no change, but among the metal oxides alone it was hardly better than predicting no change. Barriers for electrons failed the same check (1.6 eV off, no better than no change), and oxynitrides, the interface's own dipole and the other properties are unchecked.", "properties": {"barrier for holes": {"bar": "missed, with an error in a change of 0.63 eV, where 0.5 was allowed and predicting no change gives 1.03", "least_change_taken_as_resolved": "0.65 eV"}}, "failed": {"barrier for electrons": "an error in a change of 1.63 eV, against a bar of 0.50 and 1.60 for predicting no change"}}, "known_limit": "Against 12 measured cases on GaN and SiC, ten of this method's conduction edges were within about 0.8 eV, as often high as low. MgO's was about 3 eV too low, and that of an oxide of Al and Ti 1.5 eV too high. So a change in the barrier for electrons between insulators was no better than predicting none.", "caveats": ["By our own rule, a cell is partly crystallised if its cations' strongest Bragg peak is over half a perfect crystal's. Glassy ones have 0.15 to 0.4 of it, and some lie between.", "The hybrid's gaps of these glasses can miss those of real films by about 2 eV either way. Silica's is 9.9 eV against a measured 8.9 (Afanas'ev and Stesmans, 2000), and MgO's barriers on GaN are 2.3 eV for holes and 0.1 for electrons, against a measured 1.2 and 2.8 (Supardan and colleagues, 2019)."], "quench_ps": 14.4, "partly_crystallised": false, "density_g_cm3": 4.267, "optical_permittivity_zz": 3.076, "gap_ev": {"r2scan": 3.116, "hse06": 4.26, "dielectric_dependent_pbe0": 5.755, "dielectric_dependent_pbe0_with_vibrations": 5.456}, "cations": {"Al": {"anions_around": 4.467, "median_bond_angstrom": 1.801}, "Ga": {"anions_around": 4.457, "median_bond_angstrom": 1.884}}, "largest_force_left_ev_angstrom": 0.023, "structure_from_learned_potential": {"lattice_angstrom": [[11.633, 0.0, 0.0], [0.0, 11.633, 0.0], [0.0, 0.0, 11.633]], "sites_fractional": [["O", 0.2712, 0.616, 0.3077], ["O", 0.4087, 0.5836, 0.5029], ["Ga", 0.9507, 0.0166, 0.6134], ["O", 0.1242, 0.5541, 0.9753], ["Ga", 0.3808, 0.9341, 0.2708], ["O", 0.0897, 0.6638, 0.1783], ["O", 0.975, 0.8669, 0.5541], ["Al", 0.563, 0.8865, 0.9061], ["Al", 0.4754, 0.6712, 0.6029], ["O", 0.9515, 0.441, 0.8218], ["O", 0.7298, 0.2322, 0.9044], ["O", 0.2477, 0.3549, 0.5817], ["Ga", 0.654, 0.7569, 0.7296], ["Al", 0.9276, 0.3065, 0.7465], ["O", 0.5406, 0.8826, 0.7552], ["Al", 0.4907, 0.0623, 0.0946], ["O", 0.1191, 0.5183, 0.4762], ["Ga", 0.9291, 0.7237, 0.2114], ["O", 0.9914, 0.6074, 0.6711], ["Al", 0.0635, 0.6978, 0.0126], ["O", 0.5231, 0.4869, 0.2336], ["O", 0.2018, 0.7731, 0.0093], ["O", 0.7244, 0.0918, 0.3409], ["Ga", 0.3151, 0.7089, 0.4406], ["O", 0.934, 0.683, 0.9285], ["O", 0.6276, 0.1389, 0.6691], ["Al", 0.7943, 0.2223, 0.347], ["O", 0.1371, 0.4406, 0.2902], ["O", 0.6917, 0.3249, 0.2977], ["O", 0.402, 0.5683, 0.9094], ["O", 0.7056, 0.5641, 0.3247], ["Al", 0.7259, 0.2082, 0.7561], ["Ga", 0.1075, 0.8674, 0.3331], ["O", 0.5573, 0.0106, 0.4741], ["O", 0.0097, 0.3337, 0.6221], ["O", 0.9781, 0.8228, 0.0879], ["Al", 0.6788, 0.9765, 0.2573], ["Ga", 0.9495, 0.2242, 0.1322], ["O", 0.5692, 0.189, 0.1112], ["O", 0.4513, 0.2405, 0.5364], ["Ga", 0.8944, 0.5903, 0.8063], ["O", 0.8656, 0.1493, 0.7194], ["Ga", 0.5713, 0.852, 0.4442], ["Ga", 0.0634, 0.3988, 0.9239], ["O", 0.7554, 0.9772, 0.1288], ["O", 0.384, 0.042, 0.6197], ["Ga", 0.3946, 0.9009, 0.688], ["O", 0.3608, 0.7732, 0.6033], ["Ga", 0.0726, 0.148, 0.3491], ["O", 0.0012, 0.242, 0.8679], ["Ga", 0.365, 0.4992, 0.2432], ["O", 0.792, 0.2113, 0.1179], ["Ga", 0.2911, 0.3198, 0.7439], ["Ga", 0.603, 0.4453, 0.3609], ["O", 0.5749, 0.3814, 0.8467], ["O", 0.6927, 0.4241, 0.0833], ["O", 0.4314, 0.8137, 0.3752], ["O", 0.1762, 0.0236, 0.9621], ["O", 0.5757, 0.0208, 0.9716], ["O", 0.1598, 0.2515, 0.4229], ["O", 0.3357, 0.0601, 0.3502], ["Ga", 0.2906, 0.9011, 0.9695], ["Ga", 0.7623, 0.6851, 0.9786], ["O", 0.1545, 0.2041, 0.1921], ["O", 0.8044, 0.9831, 0.5386], ["O", 0.8356, 0.0171, 0.9317], ["Ga", 0.9188, 0.7357, 0.6147], ["Ga", 0.4937, 0.4982, 0.7968], ["O", 0.7998, 0.6654, 0.1344], ["O", 0.7757, 0.3478, 0.7115], ["O", 0.9969, 0.0814, 0.0816], ["Ga", 0.2442, 0.7153, 0.1635], ["Ga", 0.9464, 0.0955, 0.8552], ["O", 0.589, 0.4274, 0.5149], ["Al", 0.4103, 0.4016, 0.5347], ["Ga", 0.0033, 0.4836, 0.5727], ["Ga", 0.4179, 0.0977, 0.4707], ["O", 0.3544, 0.4038, 0.3834], ["O", 0.0247, 0.3547, 0.0748], ["O", 0.532, 0.9713, 0.2132], ["O", 0.4062, 0.432, 0.6874], ["Ga", 0.7163, 0.1044, 0.0111], ["O", 0.7055, 0.8625, 0.3553], ["O", 0.0365, 0.1041, 0.5139], ["Al", 0.6669, 0.2928, 0.152], ["Ga", 0.1859, 0.0505, 0.8005], ["O", 0.5974, 0.7573, 0.5655], ["Ga", 0.4707, 0.1672, 0.6829], ["Ga", 0.7028, 0.4046, 0.9245], ["O", 0.3445, 0.011, 0.0981], ["O", 0.1529, 0.745, 0.4208], ["O", 0.9508, 0.6056, 0.3249], ["Ga", 0.2749, 0.4999, 0.9737], ["O", 0.7678, 0.2361, 0.497], ["O", 0.2936, 0.9315, 0.8072], ["O", 0.8254, 0.7182, 0.4855], ["O", 0.0341, 0.0026, 0.7589], ["O", 0.9373, 0.2229, 0.2959], ["O", 0.9423, 0.8486, 0.318], ["O", 0.7572, 0.5501, 0.8865], ["O", 0.1053, 0.0132, 0.275], ["Ga", 0.1267, 0.2272, 0.5776], ["Al", 0.2054, 0.3954, 0.4264], ["Al", 0.1078, 0.5911, 0.3329], ["O", 0.3687, 0.6324, 0.1194], ["Ga", 0.1594, 0.357, 0.1639], ["O", 0.4404, 0.8191, 0.9694], ["O", 0.8482, 0.4784, 0.5085], ["O", 0.3957, 0.2164, 0.8043], ["O", 0.5456, 0.6331, 0.7318], ["O", 0.2964, 0.4188, 0.1133], ["O", 0.1881, 0.1832, 0.7165], ["O", 0.6015, 0.6483, 0.0474], ["Al", 0.8276, 0.5909, 0.4076], ["Al", 0.8449, 0.8641, 0.439], ["O", 0.2461, 0.854, 0.2342], ["O", 0.8062, 0.7148, 0.723], ["Al", 0.4596, 0.6718, 0.0083], ["Ga", 0.6905, 0.0905, 0.5149], ["Ga", 0.1629, 0.0646, 0.1189], ["Ga", 0.6653, 0.5658, 0.1656], ["Ga", 0.9003, 0.9547, 0.0688], ["Ga", 0.7346, 0.3773, 0.5626], ["O", 0.6835, 0.7964, 0.8944], ["O", 0.2178, 0.3843, 0.8732]]}, "structure_after_r2scan": {"lattice_angstrom": [[10.961, -0.154, 0.09], [-0.154, 11.779, -0.046], [0.09, -0.046, 12.195]], "sites_fractional": [["O", 0.2784, 0.6382, 0.2931], ["O", 0.4127, 0.5972, 0.486], ["Ga", 0.9611, 0.0163, 0.6118], ["O", 0.1127, 0.555, 0.9786], ["Ga", 0.3741, 0.9398, 0.2951], ["O", 0.0865, 0.6627, 0.1742], ["O", 0.9822, 0.8684, 0.5434], ["Al", 0.5783, 0.8858, 0.9045], ["Al", 0.4738, 0.6679, 0.5965], ["O", 0.962, 0.4524, 0.8163], ["O", 0.7149, 0.2359, 0.9008], ["O", 0.2566, 0.3759, 0.5603], ["Ga", 0.6558, 0.7515, 0.7309], ["Al", 0.9346, 0.3181, 0.7456], ["O", 0.5456, 0.8788, 0.7619], ["Al", 0.4844, 0.0572, 0.0852], ["O", 0.1263, 0.5121, 0.4466], ["Ga", 0.9229, 0.7155, 0.2118], ["O", 0.0057, 0.6103, 0.6573], ["Al", 0.0512, 0.6969, 0.0136], ["O", 0.5098, 0.493, 0.2286], ["O", 0.1899, 0.7847, 0.0123], ["O", 0.7085, 0.0937, 0.3455], ["Ga", 0.313, 0.7068, 0.4337], ["O", 0.928, 0.6834, 0.9206], ["O", 0.6327, 0.1255, 0.6791], ["Al", 0.7757, 0.2281, 0.3497], ["O", 0.2063, 0.4407, 0.2698], ["O", 0.6673, 0.3207, 0.2964], ["O", 0.3948, 0.5936, 0.8919], ["O", 0.6915, 0.5527, 0.3311], ["Al", 0.733, 0.2036, 0.7604], ["Ga", 0.099, 0.8735, 0.349], ["O", 0.5472, 0.0073, 0.496], ["O", 0.0127, 0.3493, 0.6213], ["O", 0.9612, 0.8152, 0.0863], ["Al", 0.6735, 0.9796, 0.2589], ["Ga", 0.9518, 0.2189, 0.1475], ["O", 0.5565, 0.1872, 0.1044], ["O", 0.4429, 0.2154, 0.5651], ["Ga", 0.8963, 0.5926, 0.7982], ["O", 0.8785, 0.1531, 0.7271], ["Ga", 0.571, 0.8555, 0.458], ["Ga", 0.0536, 0.3979, 0.9328], ["O", 0.7561, 0.9813, 0.1363], ["O", 0.359, 0.0225, 0.6411], ["Ga", 0.389, 0.8801, 0.701], ["O", 0.3512, 0.7608, 0.6168], ["Ga", 0.0552, 0.1503, 0.3796], ["O", 0.9915, 0.2594, 0.8705], ["Ga", 0.3528, 0.5242, 0.2052], ["O", 0.7902, 0.214, 0.1151], ["Ga", 0.3055, 0.3038, 0.781], ["Ga", 0.5613, 0.4398, 0.3661], ["O", 0.5314, 0.3945, 0.8912], ["O", 0.6903, 0.4175, 0.0868], ["O", 0.426, 0.8234, 0.387], ["O", 0.1419, 0.0811, 0.9185], ["O", 0.5861, 0.0162, 0.9728], ["O", 0.1588, 0.2648, 0.4131], ["O", 0.3116, 0.0493, 0.381], ["Ga", 0.298, 0.8887, 0.9586], ["Ga", 0.7602, 0.6684, 0.9796], ["O", 0.2309, 0.1969, 0.1652], ["O", 0.8081, 0.9843, 0.5338], ["O", 0.8591, 0.0326, 0.944], ["Ga", 0.928, 0.7327, 0.6018], ["Ga", 0.4928, 0.5011, 0.798], ["O", 0.8049, 0.6409, 0.13], ["O", 0.7702, 0.3436, 0.7098], ["O", 0.017, 0.0788, 0.1111], ["Ga", 0.2375, 0.7394, 0.1615], ["Ga", 0.9796, 0.1006, 0.8527], ["O", 0.5854, 0.4196, 0.5235], ["Al", 0.4215, 0.3681, 0.5526], ["Ga", 0.0179, 0.4904, 0.56], ["Ga", 0.3975, 0.0806, 0.4971], ["O", 0.403, 0.382, 0.4028], ["O", 0.0423, 0.3392, 0.0833], ["O", 0.5136, 0.9776, 0.2103], ["O", 0.4165, 0.3989, 0.7024], ["Ga", 0.7244, 0.1139, 0.0065], ["O", 0.6983, 0.8693, 0.3578], ["O", 0.0389, 0.1272, 0.5319], ["Al", 0.6553, 0.2904, 0.1549], ["Ga", 0.2163, 0.0637, 0.7767], ["O", 0.5989, 0.7657, 0.5736], ["Ga", 0.4693, 0.1399, 0.6984], ["Ga", 0.6853, 0.3995, 0.9344], ["O", 0.3309, 0.0135, 0.0509], ["O", 0.1468, 0.7418, 0.4162], ["O", 0.9474, 0.5956, 0.3205], ["Ga", 0.2724, 0.5124, 0.9631], ["O", 0.7612, 0.2375, 0.4951], ["O", 0.2862, 0.9225, 0.815], ["O", 0.8239, 0.715, 0.4821], ["O", 0.0512, 0.0068, 0.7404], ["O", 0.9303, 0.2294, 0.3012], ["O", 0.9342, 0.8302, 0.3156], ["O", 0.7483, 0.5395, 0.8816], ["O", 0.0551, 0.0134, 0.3264], ["Ga", 0.1394, 0.2554, 0.573], ["Al", 0.2374, 0.3979, 0.4125], ["Al", 0.1118, 0.5972, 0.3242], ["O", 0.3552, 0.6489, 0.1016], ["Ga", 0.1957, 0.3422, 0.1511], ["O", 0.4498, 0.8202, 0.9696], ["O", 0.8509, 0.4802, 0.5074], ["O", 0.3816, 0.1684, 0.8208], ["O", 0.5499, 0.6196, 0.7142], ["O", 0.3156, 0.4294, 0.0824], ["O", 0.1956, 0.2058, 0.7072], ["O", 0.601, 0.6378, 0.0504], ["Al", 0.8204, 0.5854, 0.408], ["Al", 0.8452, 0.8616, 0.4368], ["O", 0.2353, 0.874, 0.2358], ["O", 0.8149, 0.7114, 0.7153], ["Al", 0.4635, 0.6752, 0.9993], ["Ga", 0.6913, 0.0909, 0.5182], ["Ga", 0.1826, 0.0978, 0.0629], ["Ga", 0.6612, 0.5541, 0.1715], ["Ga", 0.9079, 0.9583, 0.0761], ["Ga", 0.7369, 0.3762, 0.5655], ["O", 0.6854, 0.7799, 0.8916], ["O", 0.2196, 0.3871, 0.8793]]}, "run_times": ["r²SCAN and HSE06 on the channel's crystal in our DFT code (4 atoms): 11 s on 16 vCPUs (Intel Xeon).", "melt, quench and vibrations of the glass with PET-MAD, 6 runs (125 atoms): 1,262 to 3,240 s each on 4 vCPUs (AMD EPYC, Intel Xeon).", "r²SCAN relaxation of the glass in our DFT code, 6 runs (125 atoms): 113 to 561 s each on 16 vCPUs (AMD EPYC, Intel Xeon).", "levels of the glass in our DFT code, once with HSE06 and twice with dielectric-dependent PBE0, 6 runs (125 atoms): 274 to 1,217 s each on 16 vCPUs (AMD EPYC, Intel Xeon).", "melt and quench of the insulator on the channel with PET-MAD, 10 runs (302 atoms): 738 to 2,242 s each on 16 vCPUs (AMD EPYC, Intel Xeon).", "r²SCAN relaxation of the stack in our DFT code, 10 runs (392 atoms): 345 to 750 s each on 16 vCPUs (AMD EPYC, Intel Xeon)."]}